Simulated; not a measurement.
{"material": "amorphous Si₉₀Y₁₀ oxynitride with 63% N", "family": "silicate glasses and oxynitrides", "design": {"base": "Si", "second": "Y", "second_percent": 10, "third": null, "third_percent": 0, "fourth": null, "fourth_percent": 0, "nitrogen": 63}, "nominal_atomic_percent": {"N": 37.63, "O": 22.1, "Si": 36.25, "Y": 4.03}, "method": "One cell of this glass, which learned potentials quenched from the melt and DFT then relaxed. One cell's values scatter about the glass's. Springs kept the hot anions from pairing. So fast a quench leaves more disorder than a real glass has, and the composition may really crystallise or unmix. VASP then calculated the cells in r²SCAN+rVV10 at one k-point, without spin. A learned potential proposes how the ions follow a strain or a field, and directions in which it slides are pinned. That can leave one cell's modulus a fifth too high. The moduli are Voigt's averages, an upper bound. Neighbours are counted within 1.32 times the cation's usual distance to its three nearest anions, and their means are over the cations. The mean bond length averages each kind of bond's median. The formation energy is from the elements' crystals and molecules, with no correction. The electrons' responses are plain r²SCAN's. The spectrum is of independent electrons on a finer mesh, with the empty bands raised by HSE06's shift. Tauc's line is fitted where α is 30,000 to 200,000 per cm, and no gap is given where it ends well below the cells' lowest transitions. The index is at 633 nm, from ε∞ in a finite field, with that spectrum's dispersion.", "check_against_measurements": {"summary": "Against measurements on dense films and bulk glasses of oxides and oxynitrides, this method's mean error, and its root-mean-square error in a change, were: density 1% low and 5% (45 cases); Young's modulus 18% low and 21% (29 cases); index 1% high and 3% (34 cases); dielectric constant κ 3% low and 37% (76 cases); Tauc gap 13% low and 23% (31 cases, and 1 with no value). Over amorphous materials of all sorts, they were 1% high and 2% for 50 bond lengths, and 1% high and 13% for 53 coordination numbers. No formation energy or thermal conductivity was compared.", "properties": {"density": {"bar": "met", "least_change_taken_as_resolved": "12%"}, "Young's modulus": {"bar": "missed, with an error in a change of 21% (23% among films), against a bar of 11% and 64% for predicting no change", "least_change_taken_as_resolved": "26%"}, "refractive index": {"bar": "missed, with an error in a change of 4.1% among films, against a bar of 3.5% and 19% for predicting no change", "least_change_taken_as_resolved": "7%"}, "dielectric constant κ": {"bar": "missed, with an error in a change of 37% (45% among films), against a bar of 15% and 90% for predicting no change", "least_change_taken_as_resolved": "45%"}, "Tauc gap": {"bar": "missed, with an error in a change of 23%, against a bar of 9% and 39% for predicting no change", "least_change_taken_as_resolved": "26%"}, "mean bond length": {"bar": "missed, with an error in a change of 2.7% among films, against a bar of 2% and 22% for predicting no change", "least_change_taken_as_resolved": "4%"}, "mean coordination number": {"bar": "missed, with an error in a change of 13% (15% among films), against a bar of 10% and 69% for predicting no change", "least_change_taken_as_resolved": "17%"}}}, "atoms_in_the_cell": {"N": 38, "O": 21, "Si": 36, "Y": 4}, "density_g_per_cm3": 2.989, "youngs_modulus_gpa": 155.384, "mean_coordination": 4.1, "mean_bond_length_angstrom": 1.786, "formation_energy_ev_per_atom": -1.742, "static_dielectric_constant": 7.714, "refractive_index": 1.879, "tauc_gap_ev": 4.321, "bulk_modulus_gpa": 91.796, "shear_modulus_gpa": 63.793, "electronic_dielectric_constant": 3.432, "hse06_gap_between_levels_at_gamma_ev": 3.509, "failures": [], "structure_from_the_learned_potential": {"cubic_cell_side_angstrom": 10.777, "positions_angstrom": {"N": [[2.322, 1.15, 5.76], [2.167, 4.796, 0.162], [0.153, 6.778, 0.017], [0.528, 2.167, 8.103], [7.981, 7.08, 10.58], [7.442, 8.675, 8.155], [2.305, 5.831, 3.144], [8.095, 4.205, 5.126], [10.035, 9.005, 10.241], [6.331, 6.016, 8.865], [3.41, 0.796, 3.315], [2.251, 2.975, 3.234], [2.294, 4.389, 8.047], [6.395, 2.524, 2.638], [7.493, 10.244, 6.031], [5.108, 9.761, 4.078], [4.435, 4.77, 1.773], [8.685, 1.481, 0.789], [0.66, 7.387, 8.052], [8.591, 0.87, 3.632], [10.74, 4.402, 3.964], [2.67, 6.649, 6.018], [1.472, 9.071, 5.823], [4.664, 7.023, 3.862], [6.548, 0.329, 10.039], [8.842, 1.931, 6.466], [8.922, 7.791, 2.01], [9.405, 6.789, 4.948], [10.669, 4.73, 9.17], [1.726, 8.955, 10.583], [4.348, 9.401, 10.182], [10.566, 10.491, 1.823], [4.721, 4.081, 9.528], [4.981, 10.301, 7.477], [6.578, 6.238, 1.977], [10.514, 4.844, 6.698], [6.576, 2.166, 5.335], [0.599, 0.776, 10.502]], "O": [[0.539, 0.463, 4.264], [3.443, 7.033, 0.719], [2.544, 0.174, 8.619], [8.626, 3.447, 2.556], [9.029, 0.917, 8.923], [6.417, 8.924, 1.11], [8.902, 6.674, 8.033], [2.414, 4.239, 5.421], [2.61, 2.436, 9.93], [10.367, 4.635, 1.164], [4.642, 4.893, 6.86], [3.045, 8.437, 8.07], [0.095, 2.347, 2.076], [9.623, 9.231, 4.196], [10.56, 10.735, 6.869], [5.033, 0.223, 1.475], [5.648, 4.612, 4.132], [5.814, 8.124, 6.11], [7.237, 8.058, 3.886], [6.84, 3.651, 7.709], [3.29, 9.183, 1.985]], "Si": [[9.626, 5.115, 5.158], [3.057, 4.0, 9.586], [5.599, 4.695, 8.177], [4.239, 10.253, 2.764], [3.034, 5.624, 1.426], [6.77, 3.448, 4.108], [0.492, 5.142, 10.707], [0.426, 9.936, 0.315], [0.639, 3.853, 7.866], [2.14, 1.517, 4.092], [7.512, 7.181, 8.887], [10.343, 5.972, 8.003], [3.047, 5.048, 6.664], [8.855, 7.8, 3.73], [3.113, 6.702, 4.365], [1.618, 1.348, 9.239], [6.38, 9.392, 7.073], [7.298, 7.583, 1.36], [7.881, 0.91, 5.312], [0.623, 7.988, 9.689], [5.349, 5.683, 2.927], [5.75, 8.286, 4.508], [1.694, 4.362, 3.958], [9.504, 7.625, 0.414], [5.684, 10.106, 0.223], [9.987, 10.608, 3.412], [3.246, 8.619, 0.463], [3.796, 9.82, 8.563], [8.04, 0.807, 10.155], [1.173, 10.68, 5.841], [1.974, 7.97, 6.932], [10.197, 3.767, 2.496], [9.902, 1.297, 7.597], [7.635, 3.146, 6.399], [7.947, 1.928, 2.355], [10.399, 1.255, 1.027]], "Y": [[4.154, 2.435, 1.93], [9.217, 8.672, 6.626], [4.616, 0.656, 5.564], [6.329, 5.029, 0.138]]}}, "structure_relaxed_by_dft": {"cubic_cell_side_angstrom": 10.748, "positions_angstrom": {"N": [[2.324, 1.148, 5.729], [2.148, 4.766, 0.174], [0.145, 6.763, 10.732], [0.542, 2.144, 8.058], [7.948, 7.065, 10.565], [7.411, 8.654, 8.152], [2.291, 5.851, 3.144], [8.063, 4.21, 5.121], [9.993, 8.994, 10.198], [6.3, 5.982, 8.861], [3.363, 0.803, 3.256], [2.247, 3.002, 3.214], [2.292, 4.377, 8.04], [6.358, 2.544, 2.618], [7.493, 10.213, 6.025], [5.107, 9.765, 4.068], [4.42, 4.78, 1.773], [8.658, 1.489, 0.766], [0.643, 7.378, 8.002], [8.553, 0.859, 3.603], [10.699, 4.403, 3.965], [2.699, 6.609, 6.023], [1.558, 9.017, 5.741], [4.643, 7.042, 3.851], [6.53, 0.335, 9.994], [8.844, 1.914, 6.423], [8.919, 7.765, 2.012], [9.391, 6.783, 4.966], [10.631, 4.693, 9.15], [1.715, 8.944, 10.553], [4.345, 9.371, 10.154], [10.528, 10.471, 1.811], [4.717, 4.036, 9.527], [4.962, 10.283, 7.449], [6.57, 6.207, 1.995], [10.462, 4.816, 6.689], [6.565, 2.161, 5.32], [0.61, 0.789, 10.482]], "O": [[0.53, 0.46, 4.248], [3.413, 7.005, 0.674], [2.523, 0.155, 8.592], [8.588, 3.443, 2.558], [9.035, 0.871, 8.871], [6.409, 8.913, 1.132], [8.868, 6.654, 8.036], [2.368, 4.204, 5.431], [2.613, 2.419, 9.908], [10.317, 4.648, 1.172], [4.645, 4.784, 6.842], [3.033, 8.404, 8.07], [0.09, 2.357, 2.078], [9.624, 9.208, 4.205], [10.567, 10.661, 6.837], [5.009, 0.24, 1.459], [5.608, 4.61, 4.144], [5.807, 8.104, 6.096], [7.228, 8.05, 3.862], [6.867, 3.619, 7.725], [3.285, 9.143, 1.987]], "Si": [[9.589, 5.102, 5.156], [3.051, 3.987, 9.576], [5.6, 4.646, 8.171], [4.222, 10.237, 2.751], [3.01, 5.616, 1.432], [6.741, 3.457, 4.098], [0.481, 5.125, 10.681], [0.415, 9.918, 0.309], [0.642, 3.835, 7.839], [2.125, 1.54, 4.067], [7.47, 7.158, 8.879], [10.302, 5.945, 7.993], [3.053, 5.008, 6.65], [8.848, 7.783, 3.731], [3.076, 6.775, 4.358], [1.618, 1.343, 9.209], [6.366, 9.374, 7.059], [7.28, 7.563, 1.387], [7.857, 0.902, 5.282], [0.622, 7.979, 9.642], [5.318, 5.686, 2.944], [5.739, 8.281, 4.494], [1.686, 4.377, 3.955], [9.474, 7.609, 0.405], [5.677, 10.084, 0.223], [9.95, 10.582, 3.397], [3.234, 8.596, 0.456], [3.791, 9.789, 8.544], [8.038, 0.774, 10.102], [1.202, 10.627, 5.794], [1.993, 7.927, 6.907], [10.156, 3.775, 2.501], [9.9, 1.268, 7.544], [7.633, 3.132, 6.386], [7.907, 1.927, 2.335], [10.37, 1.271, 1.023]], "Y": [[4.116, 2.441, 1.885], [9.196, 8.635, 6.631], [4.596, 0.671, 5.558], [6.314, 4.985, 0.171]]}}, "run_times": ["melt and quench on the learned potential PET-MAD-S 1.6, 6 runs (99 to 102 atoms): 4,426 to 4,807 s each on 4 vCPUs (AMD EPYC).", "r²SCAN+rVV10 relaxation in VASP, 6 runs (99 to 102 atoms): 264 to 382 s each on 16 vCPUs (AMD EPYC, Intel Xeon).", "r²SCAN response to a field in VASP, 4 runs (99 to 102 atoms): 745 to 1,126 s each on 16 vCPUs (AMD EPYC, Intel Xeon).", "r²SCAN+rVV10 force constants in VASP, 4 runs (99 to 102 atoms): 388 to 650 s each on 16 vCPUs (AMD EPYC, Intel Xeon).", "r²SCAN+rVV10 elastic constants in VASP, 6 runs (99 to 102 atoms): 512 to 782 s each on 16 vCPUs (AMD EPYC, Intel Xeon).", "HSE06 levels in VASP, 4 runs (99 to 102 atoms): 119 to 209 s each on 16 vCPUs (AMD EPYC).", "r²SCAN optical spectrum in VASP, 4 runs (99 to 102 atoms): 535 to 848 s each on 16 vCPUs (AMD EPYC, Intel Xeon)."]}